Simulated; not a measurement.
{"material": "Cu₆Sn₅ with Al on 4 of 10 Sn sites", "family": "alloyed compounds of solder joints and wire bonds", "design": {"compound": "Cu6Sn5", "pad_additive": "none", "pad_percent": 10, "solder_additive": "Al", "solder_percent": 40}, "formula": "Cu6Sn3Al2", "started_from": "a measured structure of the plain compound (Larsson et al., Acta Crystallographica B, 1994; Crystallography Open Database 2101211)", "space_group_of_that_start": "C2/c", "method": "r²SCAN, at 0 K, with the cell and atoms relaxed and without spin–orbit coupling", "check_against_measurements": {"summary": "For plain compounds the change of volume passed its check against diffraction, where differences between two missed by 1.6 percentage points (root mean square, 106 crystals), or 2.1 for those of Fe and Co (19). So did an additive's effect on it in alloys without Fe or Co, missing by 0.8 in 10 series. The heat was compared with calorimetry on 52 crystals, and on 11 additions, whose effects it missed by 3.7 kJ for each mole of atoms, against a bar of 2.5, and the energy above rivals is unchecked.", "properties": {"change of volume": {"bar": "missed, with an error in an additive's effect of 1.01 percentage points in alloys with Fe or Co, the only ones that missed, against a bar of 1 and 1.7 for predicting no change", "least_change_taken_as_resolved": "2.2 percentage points"}, "heat of reaction": {"bar": "missed, with an error in a change of 11 kJ for each mole of atoms, against a bar of 8 and 27 for predicting no change", "least_change_taken_as_resolved": "11.1 kJ/mol of atoms"}}}, "warnings": "The compound is in the lowest of the ordered structures that were tried, which isn't always the one that is known, and it may form only when hot or under pressure. Most measured compounds of Cu, Ni, Fe and Co give out more heat than is calculated, so a positive heat needn't mean that one doesn't form. The rivals are the elements and a list of binary compounds, calculated in the same way, with no solid solutions or ternary compounds. Phonons aren't tested.", "volume_change_on_forming_from_the_solid_elements_percent": -2.61, "heat_of_formation_kJ_per_mole_of_atoms": -7.46, "energy_above_its_rivals_kJ_per_mole_of_atoms": 7.0, "rivals_lowest_mixture_by_shares_of_the_atoms": {"Sn": 0.136, "Cu9Al4": 0.591, "CuSn": 0.273}, "largest_move_of_an_atom_on_relaxing_angstrom": 0.11, "largest_strain_of_the_cells_shape_percent": 1.0, "passes_the_test_of_stability": false, "test_of_stability": "On relaxing, no atom moves by over 0.6 Å and the cell's shape strains by at most 12%. The crystal also lies at most 5 kJ for each mole of atoms above its rivals, or, if the compound without additives already lies above its own rivals, at most 5 kJ more than that.", "volume_cubic_angstrom_per_atom": 16.216, "density_g_per_cm3": 7.367, "structure_before_relaxing": {"cell_angstrom": [[5.3568, -3.5375, 0.0], [5.3568, 3.5375, 0.0], [-1.4632, 0.0, 9.4408]], "symbols": ["Cu", "Cu", "Cu", "Cu", "Cu", "Cu", "Cu", "Cu", "Cu", "Cu", "Cu", "Cu", "Al", "Al", "Al", "Sn", "Al", "Sn", "Sn", "Sn", "Sn", "Sn"], "fractional_positions": [[0.0, 0.0, 0.75], [0.0, -0.0, 0.25], [0.8333, 0.1667, 0.0], [0.1667, 0.8333, 0.5], [0.6138, 0.5862, 0.95], [0.3862, 0.4138, 0.55], [0.4138, 0.3862, 0.05], [0.5862, 0.6138, 0.45], [0.189, 0.2028, 0.6417], [0.811, 0.7972, 0.8583], [0.7972, 0.811, 0.3583], [0.2028, 0.189, 0.1417], [0.1943, 0.8057, 0.0], [0.8057, 0.1943, 0.5], [0.7611, 0.4555, 0.2166], [0.2389, 0.5445, 0.2834], [0.5445, 0.2389, 0.7834], [0.4555, 0.7611, 0.7166], [0.0449, 0.3783, 0.8942], [0.9551, 0.6217, 0.6058], [0.6217, 0.9551, 0.1058], [0.3783, 0.0449, 0.3942]]}, "structure_after_relaxing": {"cell_angstrom": [[5.379, -3.5044, -0.0309], [5.379, 3.5044, -0.0309], [-1.5242, 0.0, 9.4714]], "symbols": ["Cu", "Cu", "Cu", "Cu", "Cu", "Cu", "Cu", "Cu", "Cu", "Cu", "Cu", "Cu", "Al", "Al", "Al", "Sn", "Al", "Sn", "Sn", "Sn", "Sn", "Sn"], "fractional_positions": [[-0.01596, 0.01318, 0.74605], [-0.01318, 0.01596, 0.25395], [0.84099, 0.15901, 0.0], [0.15221, 0.84779, 0.5], [0.61869, 0.57708, 0.95629], [0.39752, 0.41315, 0.55728], [0.42292, 0.38131, 0.04371], [0.58685, 0.60248, 0.44272], [0.20172, 0.19378, 0.6455], [0.81098, 0.81047, 0.85893], [0.80622, 0.79828, 0.3545], [0.18953, 0.18902, 0.14107], [0.19597, 0.80403, 0.0], [0.80301, 0.19699, 0.5], [0.7674, 0.44158, 0.21584], [0.23285, 0.55742, 0.27532], [0.55842, 0.2326, 0.78416], [0.44258, 0.76715, 0.72468], [0.05811, 0.37493, 0.8938], [0.94326, 0.62516, 0.60488], [0.62507, 0.94189, 0.1062], [0.37484, 0.05674, 0.39512]]}, "additives_sites": "One ordered arrangement, the lowest that the learned potential PET-MAD found on relaxing candidates. It also gave the starting volume.", "unused_percentage": "Where the design's additive is \"none\", nothing is added, and the percentage beside it has no effect.", "run_times": ["search of arrangements with the learned potential PET-MAD (22 atoms): 78 s on 16 vCPUs (AMD EPYC).", "r²SCAN relaxation of the cell, 2 runs (22 atoms): 154 to 3,088 s each on 16 vCPUs (AMD EPYC, Intel Xeon).", "r²SCAN bands in the DFT code (22 atoms): 121 s on 16 vCPUs (Intel Xeon)."]}